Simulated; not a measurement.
{"formula": "Sc5TiZn6", "space_group": "Cmmm", "property": "Bader charges", "method": {"name": "r²SCAN, with Bader's analysis of the density", "program": "our DFT code", "known_error": "In our tests on over 100 crystals, our DFT code's and VASP's mean charges of an element differed by 0.01 e in the median, and by about 0.3 e at most, in perchlorates, where our DFT code's match a calculation with all the electrons."}, "notes": ["Sites are numbered by element in the order of the structure's list, and are given only where an element's atoms differ by 0.05 e or more.", "A Bader charge is not an oxidation state: in a salt it's usually smaller, and in an alloy it also counts how the atoms share the space.", "Our own script averages the atoms' charges, and gives any maximum of the density on a bond between two like atoms of a non-metal or metalloid to those atoms.", "Electrons between the atoms, as in an electride, count as an atom's unless the density has a maximum there.", "The remaining notes are on the crystal's structure and ground state.", "r²SCAN can give a metal moments that are too large, or that the real one lacks, and can choose the wrong order."], "structure": {"cell": {"a": 4.667, "b": 13.994, "c": 6.603}, "sites": [["Sc", "2a", 0, 0, 0], ["Sc", "4i", 0, 0.3307, 0], ["Sc", "4j", 0, 0.3376, 0.5], ["Ti", "2d", 0, 0, 0.5], ["Zn", "4l", 0, 0.5, 0.2478], ["Zn", "8n", 0, 0.1645, 0.2567]], "relaxed_in": "r²SCAN", "starting_structure": "a calculated one from the Alexandria database"}, "values": {"mean_charges_e": {"Sc": 1.44, "Ti": 0.98, "Zn": -1.36}, "charges_of_unlike_sites_e": {"Zn1": -1.31, "Zn2": -1.39}, "mean_basin_volumes_Å3": {"Sc": 12.1, "Ti": 14.1, "Zn": 23.5}}, "ground_state": {"method": "r²SCAN", "program": "our DFT code", "energy_above_hull_meV_per_atom": 15, "magnetic_order": "antiferromagnetic"}, "run_times": {"this_property": ["Our DFT code, r²SCAN single point with Bader charges (24 atoms, 240 k-points, spin-polarised): 1.8 min on 16 vCPUs (AMD EPYC)."]}}